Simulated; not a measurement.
{"material": "amorphous Si₅₅B₂₉H₁₁C₅ at 2.268 g/cm³", "nominal_atomic_percent": {"B": 29.0, "C": 5.0, "H": 11.0, "Si": 55.0}, "how_its_cells_were_made": "Learned potentials (NEPs) cooled 6 melts of about 109 atoms (starting temperature 2400 to 2500 K) at 5.2 to 5.5 K/ps, at the stated density. Of several coolings of each, the amorphous one of lowest energy was annealed by the learned potential PET-MAD. The amorphous ones were 6 from NEP89. VASP, in r²SCAN+rVV10 without spin, then relaxed each glass's atoms at 0 K. Springs hindered gas molecules from forming while it was hot. The density is an input. So fast a quench leaves far more dangling bonds than a real film has, and the composition may really crystallise or unmix.", "cell": "Number 1 of 6. One cell's values scatter about the glass's.", "atoms_in_the_cell": {"B": 32, "C": 5, "H": 12, "Si": 60}, "structure": {"method": "A learned potential's quench, last relaxed in r²SCAN+rVV10 by our DFT code.", "cubic_cell_side_angstrom": 11.548, "positions_angstrom": {"B": [[2.97, 3.48, 10.86], [7.65, 7.24, 7.96], [10.68, 4.98, 2.54], [10.02, 3.11, 7.53], [2.6, 2.57, 4.91], [2.82, 3.9, 3.85], [9.78, 2.46, 5.88], [6.33, 0.03, 3.31], [8.87, 7.33, 2.3], [11.27, 5.88, 3.9], [5.16, 1.07, 3.76], [11.54, 4.88, 5.33], [11.24, 3.16, 4.91], [9.23, 10.17, 4.48], [1.06, 1.94, 5.16], [7.48, 11.48, 8.06], [3.14, 7.09, 2.2], [1.25, 2.21, 1.32], [4.01, 9.01, 4.32], [1.9, 2.43, 6.52], [0.69, 1.13, 6.67], [4.76, 0.65, 11.39], [9.6, 6.1, 3.22], [5.33, 5.51, 9.53], [5.33, 1.43, 10.08], [0.2, 4.21, 3.68], [11.04, 1.39, 5.32], [10.3, 4.05, 6.12], [4.04, 2.2, 11.05], [2.03, 3.67, 7.62], [2.39, 1.0, 1.58], [10.49, 1.38, 7.06]], "C": [[3.99, 5.71, 8.66], [3.73, 3.81, 2.51], [3.76, 1.27, 0.76], [1.5, 3.19, 0.14], [2.25, 6.16, 1.21]], "H": [[2.45, 8.15, 2.22], [0.74, 3.99, 0.03], [2.74, 4.97, 4.42], [9.54, 10.02, 1.66], [1.24, 6.08, 1.61], [8.22, 7.67, 9.05], [0.3, 2.39, 2.01], [11.02, 5.15, 1.4], [5.35, 4.57, 10.29], [1.39, 4.0, 3.27], [2.15, 6.64, 0.22], [0.42, 6.85, 3.76]], "Si": [[4.19, 2.04, 2.36], [9.69, 1.39, 2.13], [11.23, 7.88, 8.61], [9.4, 7.5, 7.07], [5.41, 7.27, 10.68], [3.86, 7.48, 7.98], [5.59, 5.91, 4.47], [9.99, 9.56, 6.2], [6.62, 11.46, 0.07], [7.22, 3.49, 1.4], [3.82, 4.4, 7.36], [2.44, 0.83, 3.75], [7.31, 10.52, 4.65], [9.66, 5.87, 5.32], [1.66, 9.52, 10.96], [8.38, 3.48, 8.74], [0.34, 2.69, 8.2], [9.31, 7.39, 0.22], [2.99, 4.48, 0.96], [4.07, 11.33, 7.01], [7.5, 8.24, 10.39], [3.83, 9.29, 2.33], [1.69, 11.03, 7.31], [0.32, 5.74, 9.15], [0.47, 9.94, 3.16], [4.29, 1.56, 5.48], [5.12, 6.95, 1.45], [4.07, 11.32, 9.4], [8.42, 3.53, 4.96], [2.41, 10.13, 4.55], [2.51, 4.71, 9.38], [0.68, 9.0, 6.72], [10.14, 1.4, 11.37], [9.97, 5.34, 10.65], [6.03, 10.11, 1.93], [7.66, 10.5, 9.84], [1.09, 5.36, 6.9], [0.69, 1.89, 10.45], [6.96, 7.97, 2.57], [10.51, 0.08, 3.88], [9.14, 3.65, 2.73], [7.03, 5.38, 8.3], [5.85, 8.42, 4.82], [2.01, 10.55, 1.51], [9.92, 10.96, 10.1], [6.27, 10.45, 6.84], [3.46, 7.03, 4.25], [5.49, 2.86, 6.97], [8.79, 3.37, 11.05], [2.25, 7.27, 6.28], [7.36, 1.14, 1.91], [6.71, 1.71, 8.64], [10.91, 8.91, 10.7], [5.41, 4.8, 2.35], [3.78, 8.9, 9.91], [6.02, 8.15, 7.19], [9.78, 9.1, 2.86], [1.76, 11.45, 9.69], [6.67, 4.62, 6.06], [9.5, 11.33, 7.76]]}}, "density": {"method": "It's an input.", "g_per_cm3": 2.27}, "pressure": {"method": "The static pressure at that density, in r²SCAN+rVV10 by our DFT code.", "known_error": "It was within 1.5 GPa of VASP's in 19 films. It depends on the quench, and isn't a prediction of a deposited film's stress.", "gpa": -0.3}, "thermal_conductivity": {"method": "Calculated by the harmonic theory of Allen and Feldman, in r²SCAN+rVV10 without spin, by our plane-wave PAW DFT code. That relaxed the cell's atoms again at its volume, to 0.003 eV/Å, and found its force constants by perturbation theory, at 500 eV and the k-point (¼, ¼, ¼). They were interpolated to 4×4×4 wavevectors. The long-ranged forces of the Born charges are left out in this cell, where the filled and empty levels at that k-point, which may be a defect's, lie within 0.5 eV, and the levels there are smeared by 0.05 eV. A mode's diffusivity sums its couplings to the others by the heat flux, and we gave that sum's delta function a Gaussian's standard deviation of 1.3 meV, which is four spacings of the lower half of the modes. The modes have Bose–Einstein statistics, and the structure is frozen at every temperature. Anharmonicity, the long free paths of sound waves, any electrons' heat and a film's interfaces are left out.", "known_error": "It failed its check, and can read far too low. For 17 films of silicon nitride, silicon and carbon at room temperature, it gave a median 0.7 of the measured value, and 0.4 to 1.0 for eight in ten. It told them apart no better than one constant does. Hydrogenated silicon came out at a third of the measured value, and a bulk diamond-like carbon at under a tenth. Three carbon films read 0.8 to 1.5 at room temperature, and 0.4 to 0.9 at 100 K.", "cautions": ["Some of these results are doubtful; see the notes after them."], "at_300_k_w_per_m_k": 0.719, "along_x_y_and_z_at_300_k_w_per_m_k": [0.736, 0.7, 0.721], "by_temperature_w_per_m_k": {"100 K": 0.411, "150 K": 0.552, "200 K": 0.636, "250 K": 0.687, "300 K": 0.719, "400 K": 0.756, "500 K": 0.775, "600 K": 0.786}, "notes_on_the_results": {"cautions": ["In this cell, halving or doubling the Gaussian changes the value at 100 K by 13%."]}}, "run_times": ["r²SCAN+rVV10 relaxation, perturbation theory and Allen–Feldman sums in our DFT code (109 atoms): 526 s on 16 vCPUs (AMD EPYC)."]}